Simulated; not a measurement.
{"formula": "Cl", "space_group": "Cmce", "property": "spin–orbit splittings at the band edges", "method": {"name": "r²SCAN with spin–orbit coupling", "program": "dft", "known_error": "In our tests on 11 semiconductors with no atom heavier than tellurium, r²SCAN's split-off energies were typically 5% under the measured ones (in Carrier and Wei, arXiv:cond-mat/0403409), while its gaps are usually too narrow, and its spin splittings have had only one test against measurement (Sakano et al., arXiv:1205.3005)."}, "notes": ["The bands, and so the gap, were made self-consistent with spin–orbit coupling, with no atom moved.", "The crystal has an inversion, which with time reversal keeps every level twofold, so no band's spins are split.", "The remaining notes are on the crystal's structure and ground state.", "In a crystal of molecules, the gap in r²SCAN+rVV10 was typically 35 to 45% narrower than by G₀W₀ in our tests."], "structure": {"cell": {"a": 6.247, "b": 4.019, "c": 8.143}, "sites": [["Cl", "8f", 0, 0.1245, 0.1075]], "relaxed_in": "r²SCAN+rVV10", "starting_structure": "a measured one from the Crystallography Open Database"}, "values": {"r²SCAN_gap_without_the_coupling_eV": 2.57, "r²SCAN_gap_with_the_coupling_eV": 2.57, "valence_top_at": "Γ", "conduction_bottom_at": "Γ", "valence_spin_splitting_meV": 0, "valence_spin_splitting_coefficient_α_eV_Å": 0, "conduction_spin_splitting_meV": 0, "conduction_spin_splitting_coefficient_α_eV_Å": 0}, "ground_state": {"method": "r²SCAN+rVV10", "program": "dft", "energy_above_hull_meV_per_atom": 0, "magnetic_order": "none"}, "notes_on_the_results": {"notes": ["Without the coupling, neither edge is a threefold level that lies clear of the other bands, so no split-off energy is given.", "The remaining notes are on the crystal's structure and ground state.", "Its volume ends 10% smaller and its cell's b ends 10% shorter than in the measured structure from which it began. The calculation leaves out thermal and zero-point expansion.", "An estimate puts this formula's other structure higher. It rests on a stored DFT result in the DFT code's r²SCAN+rVV10."]}, "run_times": {"this_property": ["r²SCAN single point, 2 runs (4 atoms): 4 s (108 k-points) and 6 s (400 k-points) on 4 vCPUs (AMD EPYC).", "r²SCAN single point with band energies, 2 runs (4 atoms, 108 k-points): 5 s (bands at 4 k-points) and 6 s (bands at 101 k-points) on 4 vCPUs (AMD EPYC).", "r²SCAN+SOC single point with band energies (4 atoms, 108 k-points, with a search for the band edges over many further k-points): 4 s on 16 vCPUs (AMD EPYC).", "Together these used 2.5 vCPU-minutes."]}}